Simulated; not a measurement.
{"formula": "Zr3N4", "space_group": "I-43d", "property": "relaxed structure and ground state", "method": {"name": "vdW-DF-cx", "program": "VASP 6.6.1", "in_general": "The crystal is relaxed with density functional theory in VASP, a plane-wave PAW code, using vdW-DF-cx, a nonlocal van der Waals functional, with spin. DFT starts from a learned potential's guess (PET-MAD or PET-OMat) where that lies near the starting structure, and from the starting structure too where the guess goes far. A few collinear magnetic orders are tried wherever a moment survives, and the relaxation keeps the starting symmetry unless such an order lowers it. All this is at 0 K, for perfectly ordered crystals, without zero-point energy, spin–orbit coupling or a Hubbard U. VASP gives the energies, forces and stresses, and our own optimiser moves the atoms and the cell, with the stress corrected for the finite cutoff."}, "values": {"volume_Å3_per_atom": 10.85, "density_g_per_cm3": 7.21, "formation_energy_eV_per_atom": -1.76, "band_gap_eV": 0.77, "least_direct_gap_eV": 0.77, "magnetic_order": "none"}, "structure": {"cell": {"a": 6.722}, "sites": [["Zr", "12a", 0.375, 0, 0.25], ["N", "16c", 0.0702, 0.0702, 0.0702]], "relaxed_in": "vdW-DF-cx", "starting_structure": "a measured one from the Crystallography Open Database", "before_relaxation": {"space_group": "I-43d", "cell": {"a": 6.74}, "sites": [["Zr", "12a", 0.375, 0, 0.25], ["N", "16c", 0.063, 0.063, 0.063]]}}, "measured": ["Measured at an unlisted temperature: a = 6.740 Å (Zerr et al., Nature Materials, 2003; COD 1533301). That crystal was made under high pressure. The relaxed volume is 0.8% smaller. In the measured cell, the relaxed fractional coordinates put every atom within 0.09 Å of its measured place."], "notes_on_the_results": {"notes": ["Relaxed Zr₃N₄: space group I-43d, 14 atoms in the primitive cell, 10.85 Å³ per atom, 7.21 g/cm³", "Neighbours: Zr has 8 N (4 at 2.23 and 4 at 2.42 Å) and 12 Zr (8 at 3.14 and 4 at 3.76 Å). N has 6 Zr (3 at 2.23 and 3 at 2.42 Å).", "Formation energy: −1.760 eV per atom, from hcp Zr (space group P6_3/mmc) and N₂ molecules.", "Magnetism: no moments survive from a start with parallel spins.", "Band gap (vdW-DF-cx): 0.77 eV, direct, at Γ."]}, "run_times": {"this_calculation": ["VASP, vdW-DF-cx single point, 3 runs (14 atoms): from 41 s (6×6×6 k-mesh) to 52 s (5×5×5 k-mesh) on 16 vCPUs (AMD EPYC), summing to 2.2 min.", "The learned potential PET-OMat, finite-difference Hessian to precondition DFT's relaxation (14 atoms): 21 s on 4 vCPUs (AMD EPYC).", "VASP, vdW-DF-cx relaxation (14 atoms, 4×4×4 k-mesh, 4 steps): 1.9 min on 16 vCPUs (Intel Xeon).", "VASP, vdW-DF-cx single point with band energies (14 atoms, 5×5×5 k-mesh, bands at 49 k-points): 1.8 min on 16 vCPUs (AMD EPYC).", "Together these used 97 vCPU-minutes."]}}